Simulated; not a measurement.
{"formula": "PaZrMoO6", "space_group": "P-31c", "property": "orbital make-up of the electronic states", "method": {"name": "r²SCAN+U (U = 2.7 eV on Mo), with Löwdin's projections of the states", "program": "our DFT code", "known_error": "In our tests on eleven compounds of Cr to Ni, VASP's U, which acts on other orbitals than our DFT code's, gave the d states 1 to 9 points more of the valence edge, in one made the lowest empty state another band's, and moved the d states' centre up by up to 0.4 eV and the anion's p down by up to 0.6 in the five where those were compared, while another choice of orbitals often changes a share by 10 to 60% of itself."}, "notes": ["Our DFT code projects the states on free atoms' orbitals, made orthogonal by Löwdin's method, and our own script averages over energy, so counts and shares are approximate.", "A shell's centre is the mean energy of the middle 80% of its filled states, over all its element's atoms, and its marks are the means around their 10% and 90% points. Its count includes its share of the bonds, so a formally empty shell has one too.", "What a shell has below the lowest energy that is counted, as in the 2s bands of N, O and F, is left out, so its count can be short.", "Energies are from the valence-band top, and states are counted down to −12 eV. A shell may have gaps between its marks, so its centre is a mean and needn't be a level. Weight in a distant band can pull a mark far out, and the centre too.", "The U lowers the filled states of the shell that it acts on and raises the empty ones, so these figures depend on its size.", "In reality the 5f states of Pa are much changed by spin–orbit coupling and by correlation, which are left out, so their figures are only a rough guide.", "The shares of the highest filled and the lowest empty state are means over any states that are degenerate with them. Those within 0.3 eV can differ, since a flatter band nearby can outweigh that state.", "The rest of the states lies in shells that aren't named, such as most elements' outer s, or in no orbital, as between the atoms. Most metals' empty p shells aren't projected on, so their neighbours' counts and shares take in part of that weight.", "The d shell of Pa is wide enough to take in part of the neighbours' states, so its weight in the filled states can be too high.", "The remaining notes are on the crystal's structure and ground state.", "Few compounds of Pa have been made, so a missing competing phase is likelier than usual.", "In r²SCAN+U, our DFT code puts Mo₂O₃, of which our lists have no measured sample, 0.2 eV per Mo below a mixture of Mo and MoO₂, with the metal at its fitted energy. VASP, whose U acts on other orbitals, puts it 0.1 eV above. So the energy of a reaction in which trivalent Mo changes its valence is unsure by a few tenths of an eV per Mo, which can bear on the energy above the hull.", "The gap in r²SCAN+U may be too narrow, but a U on Mo or W can also open a gap in a crystal that is really a metal.", "r²SCAN+U can choose the wrong magnetic order, or give one to a crystal that really has none."], "values": {"filled_shells": {"Pa 6d": {"electrons_per_atom": 1.6, "centre_eV": -4.11, "lower_mark_eV": -5.2, "upper_mark_eV": -1.9}, "Pa 5f": {"electrons_per_atom": 1.5, "centre_eV": -2.57, "lower_mark_eV": -4.3, "upper_mark_eV": -1.0}, "Zr 4d": {"electrons_per_atom": 1.7, "centre_eV": -3.85, "lower_mark_eV": -5.1, "upper_mark_eV": -1.7}, "Mo 4d": {"electrons_per_atom": 4.0, "centre_eV": -2.33, "lower_mark_eV": -4.9, "upper_mark_eV": -0.2}, "O 2p": {"electrons_per_atom": 4.8, "centre_eV": -3.06, "lower_mark_eV": -4.8, "upper_mark_eV": -1.3}}, "shares_within_0.3_eV_of_the_valence_band_top_percent": {"Mo 4d": 49, "O 2p": 40, "Pa 5f": 4, "Pa 6d": 2, "Zr 4d": 2, "the rest": 3}, "shares_within_0.3_eV_of_the_conduction_band_bottom_percent": {"Pa 5f": 86, "Zr 4d": 6, "O 2p": 3, "Mo 4d": 3, "Pa 6d": 1, "the rest": 1}, "shares_of_the_highest_filled_state_percent": {"O 2p": 49, "Mo 4d": 42, "Pa 5f": 4, "Pa 6d": 1, "Zr 4d": 1, "the rest": 2}, "shares_of_the_lowest_empty_state_percent": {"Pa 5f": 81, "Zr 4d": 10, "O 2p": 4, "Mo 4d": 4, "the rest": 1}}, "structure": {"cell": {"a": 5.62, "c": 8.694}, "sites": [["Pa", "2c", "1/3", "2/3", 0.25], ["Zr", "2d", "2/3", "1/3", 0.25], ["Mo", "2b", 0, 0, 0], ["O", "12i", 0.0107, 0.3401, 0.629]], "relaxed_in": "r²SCAN+U (U = 2.7 eV on Mo)", "starting_structure": "a calculated one from the Alexandria database"}, "ground_state": {"method": "r²SCAN+U", "program": "our DFT code", "energy_above_hull_meV_per_atom": 173, "magnetic_order": "antiferromagnetic"}, "run_times": {"this_property": ["Our DFT code, r²SCAN+U single point with density of states (18 atoms, 75 k-points, 1,008-point k-mesh for the density of states, spin-polarised): 78 s on 16 vCPUs (Intel Xeon)."]}}